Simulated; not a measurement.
{"fragment": "cyclo[C(CH(CH3)2)CH2CH2CH(CH3)CH2CH2]", "formula": "C10H19", "face": "Ru(10-11)", "about": "Part of a network of reactions for the thermal atomic layer deposition of Ru on itself. The slab was cut from the crystal at rev-vdW-DF2's lattice (a = 2.711, c = 4.276 Å), and is 6.5 Å thick, with its lowest 50% of atoms held. In rev-vdW-DF2 its surface energy is 10% above that of the lowest face that was tried, (0001). In rev-vdW-DF2's tests of this slab with Cl, CO and an adatom, a finer k-mesh than the energies' moved an energy of adsorption by up to 0.02 eV (1.0%), a wider cell (where the site was the same) by 0.008 eV (0.4%), and more held layers by 0.09 eV (4.8%), where the percentages are of those energies' mean size.", "method": "Plane-wave PAW DFT. rev-vdW-DF2 made the structures and vibrations, from starts that learned potentials proposed, and r²SCAN+rVV10, optB88-vdW and RPBE are single points on those structures. optB88-vdW is close kin to rev-vdW-DF2, so their agreement shows little, and RPBE has no dispersion, so it binds large fragments too weakly. A star marks what is adsorbed. Each fragment is alone in its cell on a clean face, where a film that grows is crowded and rough. Energies are electronic, with no zero-point energy unless they say so. The slab is Ru96, with its lowest 48 atoms held, in a cell of 1.59 nm² by 25 Å, with a dipole correction. Its k-mesh is 2×2 shifted for structures and 2×2 shifted for energies, which are extrapolated from a Gaussian smearing of 0.2 eV. Each energy had a search for lower electronic states. rev-vdW-DF2's also tested for a magnet, and the other methods have spin only where it found one. Free molecules and solids were relaxed in rev-vdW-DF2 too, in cells and meshes of their own, and each method has one cutoff for them and the slab. Atoms count as bonded within 1.22 times the sum of their covalent radii plus 0.1 Å, and hollows of different stacking aren't told apart. Wavenumbers are with the slab held still, so by the reduced mass the stretch of a bond to one of its atoms is too low, by up to about half where that atom is much the lighter.", "search": "The learned potential PET-MAD relaxed 112 starts, which were made by docking it at random sites. It then tried 96 changes to the lowest. Another learned potential relaxed 144 more starts. DFT relaxed 4 of the proposed structures.", "known_errors": ["Against 9 binding energies of H, O and small molecules on Ru, Rh and Ir, derived from measurements, the mean absolute error was 0.33 eV (29% of the mean size) in rev-vdW-DF2, 0.49 (43%) in r²SCAN+rVV10, 0.33 (29%) in optB88-vdW and 0.29 (25%) in RPBE. In rev-vdW-DF2, all of them were too strong. RPBE's error is mostly that of NH₃ and two alkanes, which it binds too weakly or not at all. In rev-vdW-DF2, 7 differences between them of over 0.2 eV (0.61 on average) were 25% off, and 100% had the right sign. So rev-vdW-DF2 missed our pass mark (0.2 eV and 25%, with differences under 50% off and 85% right in sign). Trends between faces are barely tested. No measured case had a halogen, a precursor or a large ligand, or was on Mo or a compound.", "A random 75 early fragments were searched again, about three times as hard and from another seed. In rev-vdW-DF2 that found a state over 0.1 eV lower (3% of a mean formation energy) in 6 of them, by at most 0.8 eV. The larger ones among them had had about 50 to 65 starts on PET-MAD, where later ones have 112."], "first_starts_that_became_something_else_on_PET-MAD": {"cyclo[C(C(CH3)2)CH2CH2CH(CH3)CH2CH2]* + H*": 8, "cyclo[C(CH(CH3)2)CH2CH2CH(CH3)CH2CH]* + H*": 4}, "formation_energy_eV": {"reaction": "10 CH4(g) → cyclo[C(CH(CH3)2)CH2CH2CH(CH3)CH2CH2]* + 10.5 H2(g)", "rev-vdW-DF2": 5.72, "r²SCAN+rVV10": 6.3, "optB88-vdW": 5.75, "RPBE": 9.4, "range": "3.68 eV, 54% of their mean size (0.58 eV without RPBE)", "signs": "agree"}, "in_rev-vdW-DF2": {"bonded": "H to 1 Ru (×3); C to 1 Ru (×2)", "bonds_to_the_slab_Å": {"H11–Ru(s)": [2.0], "C13–Ru(s)": [2.17], "C14–Ru(s)": [2.38], "H15–Ru(s)": [1.78], "H26–Ru(s)": [2.0]}, "own_bonds_Å": {"C1–C5": 1.53, "C5–C7": 1.53, "C7–C10": 1.54, "C10–H11": 1.15, "C10–C13": 1.52, "C13–C14": 1.49, "C14–H15": 1.32, "C14–C16": 1.53, "C14–C20": 1.53, "C13–C24": 1.52, "C24–H26": 1.15, "C5–C27": 1.53, "C24–C27": 1.54}, "bader_charge_e": -0.06, "bader_charges_e": {"C1": 0.03, "C5": 0.07, "C7": 0.04, "C10": 0.01, "C13": -0.11, "C14": -0.03, "C16": 0.03, "C20": 0.03, "C24": 0.01, "C27": 0.04}, "work_function_eV": {"clean": 5.2, "with_it": 4.24}, "d_band_centre_of_the_bonded_atoms_when_clean_eV": -1.38, "largest_move_of_a_slab_atom_Å": 0.21, "wavenumbers_cm-1": "34 42 48 88 109 139 154 163 177 212 214 237 240 300 349 381 404 420 433 434 473 523 591 692 770 775 780 851 877 886 901 921 932 952 976 986 1000 1017 1071 1085 1087 1091 1112 1129 1188 1200 1214 1229 1275 1277 1293 1300 1319 1328 1344 1349 1365 1366 1370 1380 1409 1417 1429 1429 1432 1447 1448 1448 1618 2388 2399 2851 2900 2906 2919 2924 2936 2956 2958 2961 2962 2986 2989 2997 3004 3008 3011", "poses_and_their_eV_above_it_on_the_structures_mesh": [["H to 1 Ru (×3); C to 1 Ru (×2)", 0.0], ["C to 1 Ru (×2); H to 1 Ru", 0.03], ["C to 1 Ru (×2); H to 1 Ru (×2)", 0.04], ["H to 1 Ru (×2); C to 1 Ru", 0.08]], "structure_Å": "C1 0.00 0.00 5.33; H2 -1.06 -0.28 5.44; H3 0.07 1.09 5.44; H4 0.56 -0.46 6.17; C5 0.56 -0.46 3.99; H6 -0.03 0.02 3.18; C7 0.44 -1.98 3.81; H8 -0.62 -2.30 3.90; H9 0.99 -2.49 4.62; C10 1.00 -2.44 2.46; H11 0.29 -1.93 1.71; H12 0.85 -3.53 2.34; C13 2.43 -2.01 2.19; C14 3.55 -2.93 2.52; H15 4.11 -3.40 1.42; C16 3.20 -4.27 3.17; H17 4.09 -4.92 3.19; H18 2.86 -4.10 4.21; H19 2.42 -4.82 2.63; C20 4.80 -2.33 3.16; H21 5.19 -1.46 2.61; H22 4.58 -2.02 4.19; H23 5.61 -3.07 3.18; C24 2.58 -0.52 2.45; H25 3.62 -0.17 2.34; H26 1.94 0.07 1.71; C27 2.02 -0.05 3.81; H28 2.63 -0.50 4.62; H29 2.13 1.04 3.88; Ru(s) 0.50 -2.21 -0.26; Ru(s) 3.10 -2.57 0.21; Ru(s) 2.27 -0.08 -0.26"}, "run_times": ["a search for a fragment's poses with the learned potential PET-MAD (125 atoms): 967 s on 16 vCPUs (Intel Xeon).", "relaxations with a learned potential, and not DFT (125 atoms): 30 s on one shared H100.", "rev-vdW-DF2 relaxation of a slab, 5 runs (96 to 125 atoms): 107 to 1,105 s each on 16 vCPUs (Intel Xeon).", "rev-vdW-DF2 single point on a slab, with a search for lower electronic states, 3 runs (96 to 125 atoms): 45 to 575 s each on 16 vCPUs (AMD EPYC, Intel Xeon).", "r²SCAN+rVV10 single point on a slab, with a search for lower electronic states, 2 runs (96 to 125 atoms): 422 to 813 s each on 16 vCPUs (Intel Xeon).", "optB88-vdW single point on a slab, with a search for lower electronic states, 2 runs (96 to 125 atoms): 58 to 80 s each on 16 vCPUs (AMD EPYC).", "RPBE single point on a slab, with a search for lower electronic states, 2 runs (96 to 125 atoms): 39 to 123 s each on 16 vCPUs (AMD EPYC, Intel Xeon).", "rev-vdW-DF2 force constants of an adsorbate by finite differences in the DFT code, 5 runs (125 atoms): 1,166 to 3,352 s each on 16 vCPUs (AMD EPYC, Intel Xeon)."]}